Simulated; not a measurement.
{"material": "amorphous SiO₂/largely crystalline HfO₂ with an oxide layer of 75% In and 25% Lu", "family": "dipole layers between amorphous silica and largely crystalline hafnia", "design": {"dopant": "In", "codopant": "Lu", "share": 25}, "added_cations_1e14_per_cm2": {"In": 5.44, "Lu": 1.81}, "method": "Learned potentials made this structure. NEP89 quenched the two films, and PET-MAD relaxed them, and then, with every mass set to 25 u, melted the middle of the stack at 5000 K, held it at 3200 K for 4.5 ps, cooled it to 1400 K in 9 ps and then to 100 K, and relaxed it. r²SCAN at 500 eV (PAW, Γ point, dipole correction) then relaxed it for up to 12 steps, towards 0.12 eV/Å. Atoms tagged 0 stayed where the potentials put them, and those tagged 2 moved as one body. The undoped stacks' and crystalline oxides' values were calculated beforehand in the DFT code, with the same PAW files. A threshold shift is the vacuum step of a blank, which is the same stack with a layer of HfO₂, less this stack's.", "check_against_measurements": "This method missed its check: for six elements, differences between mean shifts were 0.32 V off, where 0.25 was allowed and predicting no change gives 0.44. That supports a large change's direction, and not its size. The other quantities are unchecked. No measured shift was compared for In. No measured shift was compared for Lu.", "limits": "There is no silicon channel, gate metal or fixed charge, and the layer was put at the interface by hand. The potentials have no explicit long-range electrostatics. PET-MAD's energies favour large dipoles more than r²SCAN's do, so it probably exaggerates differences between layers. The slab's free faces can set its gap. The melt's height is fixed by an assumed volume for each oxide, which the added thickness mostly repeats.", "note": "This is one small glass. Its step scatters from glass to glass by 0.6 to 1.2 V, depending on the layer, so only the mean of many is a prediction. A state's shares are as the DFT code divides it among the atoms, and another division would give other shares.", "zero_of_the_shifts": "The blank only adds HfO₂ to HfO₂, which should shift nothing, yet its vacuum step lies 0.26 ± 0.05 V from that of the stack with no layer, for an unknown cause. So the zero of these shifts is unsure by about that much, and those from the blank were mostly more negative than the measured ones. This layer's mean shift is negative from the blank and positive from the stack with no layer, so the calculation doesn't show which way it moves a threshold.", "threshold_shift_of_all_cells_V": {"mean": -0.205, "standard_error": 0.072, "cells": 127, "mean_from_the_stack_with_no_layer": 0.057}, "r2SCAN": {"vacuum_step_hafnia_less_silica_eV": -1.184, "slab_gap_eV": 3.003, "highest_filled_state_shares": {"Si": 0.02, "O": 0.95, "Hf": 0.0, "In": 0.02, "Lu": 0.0}, "lowest_empty_state_shares": {"Si": 0.04, "O": 0.55, "Hf": 0.05, "In": 0.34, "Lu": 0.01}, "threshold_shift_V": -0.611, "largest_force_left_eV_per_angstrom": 0.174, "dopants": {"In": {"effective_coordination_number": 4.45, "oxygen_bond_angstrom": 2.116, "share_of_its_oxygens_on_Si": 0.54, "share_of_its_oxygens_on_Hf": 0.5}, "Lu": {"effective_coordination_number": 6.21, "oxygen_bond_angstrom": 2.26, "share_of_its_oxygens_on_Si": 0.31, "share_of_its_oxygens_on_Hf": 0.54}}, "Si_O_Si_bridges": 40, "oxygens_on_one_Si": 15, "O_O_bonds": 0}, "structure_from_the_learned_potentials": {"cell_angstrom": [10.5, 10.5, 29.0], "elements": "Si O O Si O O Si O O O O O O O O O O O Si Si O Si O O O O Si Si O O Si O O Si Si O Si O Si Si O O O O Si Si O O O O O O O Si Si O O O Si Si Si O O Si O O O Si O O O Si O O O O Hf O O O O Hf O O O O Hf O O O O O O Hf O Hf O O Hf O O O O Hf Hf Hf Hf Hf O Hf Hf Hf Hf O Hf Hf Hf O Hf O O O O Hf O Hf O O O O O O O O O O Hf O O Hf O Hf O O O O O In O O O In In O In O O In O O Lu O Lu In", "tags": "00100110100011011001000010011011101100100111100001101101110010010111010111121121111211222212122221221222112121112122112211122111221212221122211211111111111111111111", "positions_angstrom": [[9.808, 4.388, 6.074], [6.827, 3.411, 7.868], [7.916, 5.828, 11.622], [0.954, 9.727, 6.522], [6.502, 7.398, 5.526], [5.002, 5.696, 9.565], [3.488, 4.828, 9.6], [2.878, 5.903, 8.43], [8.6, 7.558, 9.816], [0.759, 0.532, 5.536], [5.803, 4.938, 6.078], [9.678, 7.114, 7.53], [6.117, 3.57, 10.523], [2.65, 8.534, 12.527], [9.866, 4.404, 7.689], [3.799, 8.086, 9.982], [2.12, 1.379, 11.54], [4.779, 7.23, 7.363], [6.358, 0.833, 6.51], [8.765, 1.74, 10.771], [8.28, 4.0, 5.68], [10.03, 7.358, 5.966], [0.396, 3.266, 5.582], [7.738, 0.859, 7.408], [8.894, 3.104, 9.869], [0.888, 8.255, 5.84], [6.811, 3.658, 6.272], [8.695, 7.276, 11.409], [10.02, 7.562, 15.335], [4.859, 0.7, 7.226], [10.217, 3.795, 9.187], [4.975, 7.422, 12.479], [4.854, 2.831, 17.761], [3.263, 0.778, 7.66], [5.795, 4.004, 9.039], [2.809, 3.729, 10.598], [3.914, 7.117, 8.706], [10.159, 9.804, 7.544], [9.911, 9.131, 14.902], [6.037, 6.415, 6.721], [4.265, 3.652, 8.687], [9.549, 4.361, 13.071], [2.499, 7.951, 15.201], [0.911, 2.684, 9.425], [2.302, 9.124, 14.026], [0.844, 1.93, 6.387], [7.196, 6.24, 7.88], [6.655, 10.052, 5.529], [10.175, 5.834, 5.4], [9.293, 2.197, 14.677], [0.152, 5.105, 9.978], [2.39, 1.992, 6.95], [2.849, 6.122, 11.306], [2.243, 2.171, 10.184], [7.415, 8.677, 5.923], [7.828, 8.443, 12.065], [9.762, 1.876, 12.051], [3.13, 1.16, 9.222], [9.21, 0.554, 8.056], [8.287, 7.394, 8.298], [10.078, 2.783, 13.39], [6.299, 2.237, 5.665], [8.869, 8.301, 5.279], [3.624, 7.554, 11.646], [10.222, 1.77, 7.586], [7.012, 3.708, 12.975], [3.154, 10.485, 14.399], [6.237, 2.716, 11.923], [7.6, 8.695, 7.565], [9.071, 0.543, 9.682], [2.43, 9.941, 7.19], [8.018, 4.964, 12.976], [4.257, 0.22, 17.954], [9.806, 8.0, 19.698], [8.172, 8.225, 17.742], [6.268, 9.052, 23.71], [6.274, 4.182, 18.484], [2.809, 5.582, 20.128], [2.77, 9.054, 23.712], [6.263, 0.314, 16.045], [1.117, 8.043, 17.8], [9.786, 9.544, 18.297], [2.862, 2.758, 19.354], [4.515, 6.649, 21.708], [6.209, 5.475, 20.068], [8.36, 9.428, 14.494], [4.513, 2.651, 23.284], [9.766, 6.613, 23.669], [1.016, 9.374, 21.899], [2.766, 3.8, 23.721], [3.121, 2.65, 15.778], [6.264, 1.358, 23.655], [1.25, 5.459, 18.118], [2.767, 10.489, 22.178], [1.009, 1.403, 21.699], [6.268, 10.489, 22.182], [4.512, 1.398, 21.698], [9.693, 0.221, 20.016], [9.768, 10.493, 22.185], [9.768, 9.056, 23.716], [9.746, 5.464, 19.896], [4.518, 9.372, 21.893], [8.017, 1.402, 21.702], [4.518, 7.905, 23.288], [1.081, 1.715, 19.528], [8.058, 1.641, 19.57], [1.014, 2.651, 23.289], [2.872, 3.806, 17.44], [6.261, 3.8, 23.712], [1.083, 6.78, 19.65], [7.985, 6.964, 19.539], [9.834, 4.212, 18.226], [8.019, 7.905, 23.289], [6.228, 7.957, 19.576], [6.265, 5.24, 22.188], [2.765, 5.24, 22.194], [4.452, 6.772, 19.57], [9.826, 2.739, 19.766], [1.017, 7.907, 23.294], [9.765, 1.36, 23.659], [9.874, 5.34, 16.471], [6.113, 7.584, 15.621], [4.223, 8.109, 17.836], [9.767, 5.243, 22.195], [8.02, 6.651, 21.707], [1.028, 6.549, 16.356], [4.591, 5.412, 17.932], [6.262, 0.252, 19.882], [8.017, 4.125, 21.902], [8.021, 9.374, 21.896], [0.927, 2.987, 17.786], [2.767, 6.612, 23.665], [9.997, 10.042, 16.261], [2.762, 1.358, 23.65], [1.016, 4.126, 21.907], [6.27, 6.609, 23.659], [2.715, 9.437, 18.5], [1.092, 0.149, 18.245], [4.512, 4.122, 21.896], [8.015, 2.654, 23.289], [9.764, 3.802, 23.721], [4.57, 1.589, 19.558], [2.847, 0.275, 20.081], [1.013, 6.654, 21.711], [10.181, 7.152, 12.041], [7.672, 5.997, 14.191], [8.023, 3.131, 18.02], [4.24, 6.882, 16.108], [2.729, 8.067, 19.922], [8.172, 0.375, 17.951], [4.88, 2.268, 12.625], [8.157, 6.657, 16.127], [0.852, 5.516, 11.779], [0.7, 9.487, 13.984], [4.477, 1.2, 16.05], [6.273, 2.776, 19.919], [2.711, 5.436, 16.025], [6.669, 7.934, 13.59], [7.281, 1.55, 11.431], [7.684, 5.662, 17.964], [6.287, 9.499, 18.002], [1.148, 3.122, 13.527], [2.899, 1.928, 13.331], [8.246, 0.774, 15.661]]}, "structure_after_r2SCAN": {"cell_angstrom": [10.5, 10.5, 29.0], "elements": "Si O O Si O O Si O O O O O O O O O O O Si Si O Si O O O O Si Si O O Si O O Si Si O Si O Si Si O O O O Si Si O O O O O O O Si Si O O O Si Si Si O O Si O O O Si O O O Si O O O O Hf O O O O Hf O O O O Hf O O O O O O Hf O Hf O O Hf O O O O Hf Hf Hf Hf Hf O Hf Hf Hf Hf O Hf Hf Hf O Hf O O O O Hf O Hf O O O O O O O O O O Hf O O Hf O Hf O O O O O In O O O In In O In O O In O O Lu O Lu In", "tags": "00100110100011011001000010011011101100100111100001101101110010010111010111121121111211222212122221221222112121112122112211122111221212221122211211111111111111111111", "positions_angstrom": [[9.808, 4.388, 6.074], [6.827, 3.411, 7.868], [7.748, 5.967, 11.394], [0.954, 9.727, 6.522], [6.502, 7.398, 5.526], [5.02, 5.668, 9.57], [3.508, 4.815, 9.57], [2.878, 5.903, 8.43], [8.778, 7.646, 9.739], [0.759, 0.532, 5.536], [5.803, 4.938, 6.078], [9.678, 7.114, 7.53], [6.132, 3.524, 10.468], [2.767, 8.93, 12.129], [9.866, 4.404, 7.689], [3.95, 8.111, 9.942], [1.998, 1.468, 11.492], [4.779, 7.23, 7.363], [6.358, 0.833, 6.51], [8.826, 1.826, 10.753], [8.28, 4.0, 5.68], [10.03, 7.358, 5.966], [0.396, 3.266, 5.582], [7.738, 0.859, 7.408], [8.938, 3.182, 9.853], [0.888, 8.255, 5.84], [6.811, 3.658, 6.272], [8.634, 7.368, 11.303], [10.21, 7.848, 14.758], [4.859, 0.7, 7.226], [10.254, 3.907, 9.191], [4.887, 7.582, 12.67], [5.098, 2.97, 17.076], [3.263, 0.778, 7.66], [5.797, 4.021, 9.018], [2.886, 3.753, 10.649], [3.914, 7.117, 8.706], [10.159, 9.804, 7.544], [10.061, 9.423, 14.358], [6.037, 6.415, 6.721], [4.265, 3.652, 8.687], [9.303, 4.555, 12.889], [2.579, 8.352, 14.722], [0.996, 2.835, 9.314], [2.379, 9.55, 13.585], [0.844, 1.93, 6.387], [7.196, 6.24, 7.88], [6.655, 10.052, 5.529], [10.175, 5.834, 5.4], [9.673, 2.549, 14.594], [0.192, 5.206, 9.987], [2.39, 1.992, 6.95], [2.848, 6.278, 11.366], [2.235, 2.217, 10.131], [7.415, 8.677, 5.923], [7.701, 8.604, 11.708], [9.845, 2.046, 12.002], [3.128, 1.173, 9.221], [9.21, 0.554, 8.056], [8.287, 7.394, 8.298], [10.102, 3.152, 13.18], [6.299, 2.237, 5.665], [8.869, 8.301, 5.279], [3.663, 7.693, 11.598], [10.222, 1.77, 7.586], [6.82, 3.899, 12.921], [3.2, 10.888, 14.037], [6.26, 2.758, 11.894], [7.6, 8.695, 7.565], [9.087, 0.605, 9.688], [2.43, 9.941, 7.19], [7.805, 5.166, 12.785], [4.469, 0.364, 17.253], [9.994, 8.172, 19.126], [8.432, 8.369, 17.131], [6.483, 9.231, 23.033], [6.482, 4.343, 17.807], [3.017, 5.738, 19.45], [2.985, 9.234, 23.035], [6.451, 0.539, 15.316], [1.245, 8.272, 17.225], [10.008, 9.707, 17.719], [3.107, 2.952, 18.688], [4.73, 6.828, 21.03], [6.429, 5.649, 19.393], [8.531, 9.778, 13.952], [4.728, 2.83, 22.607], [9.981, 6.792, 22.992], [1.232, 9.553, 21.222], [2.981, 3.979, 23.044], [3.248, 2.942, 15.238], [6.479, 1.537, 22.978], [1.559, 5.695, 17.427], [2.982, 10.668, 21.501], [1.224, 1.582, 21.022], [6.484, 10.668, 21.505], [4.727, 1.578, 21.021], [9.887, 0.411, 19.373], [9.983, 10.672, 21.508], [9.983, 9.236, 23.039], [9.984, 5.626, 19.205], [4.732, 9.551, 21.216], [8.232, 1.581, 21.025], [4.733, 8.084, 22.611], [1.302, 1.937, 18.863], [8.238, 1.799, 18.917], [1.229, 2.83, 22.612], [3.083, 4.101, 16.884], [6.476, 3.979, 23.034], [1.286, 6.969, 18.994], [8.182, 7.129, 18.909], [9.995, 4.365, 17.545], [8.234, 8.084, 22.612], [6.418, 8.113, 18.846], [6.48, 5.419, 21.511], [2.98, 5.42, 21.517], [4.639, 6.936, 18.885], [10.006, 2.914, 19.083], [1.232, 8.086, 22.617], [9.98, 1.54, 22.982], [10.146, 5.559, 15.821], [6.245, 8.131, 15.354], [4.306, 8.21, 17.183], [9.982, 5.422, 21.518], [8.235, 6.83, 21.03], [1.264, 6.822, 15.732], [4.78, 5.542, 17.285], [6.448, 0.429, 19.238], [8.232, 4.304, 21.224], [8.236, 9.553, 21.219], [1.146, 3.229, 17.177], [2.982, 6.791, 22.988], [10.186, 10.282, 15.729], [2.978, 1.537, 22.972], [1.231, 4.306, 21.23], [6.485, 6.789, 22.982], [2.907, 9.617, 17.849], [1.295, 0.359, 17.629], [4.727, 4.302, 21.219], [8.23, 2.833, 22.612], [9.979, 3.981, 23.044], [4.806, 1.729, 18.879], [3.087, 0.467, 19.407], [1.228, 6.833, 21.034], [10.046, 7.203, 12.062], [7.468, 6.254, 13.941], [8.218, 3.241, 17.302], [4.408, 7.18, 15.303], [2.92, 8.254, 19.289], [8.308, 0.486, 17.347], [4.934, 2.226, 12.587], [8.465, 6.877, 15.605], [0.848, 5.628, 11.82], [0.791, 9.872, 13.424], [4.679, 1.47, 15.393], [6.486, 2.966, 19.251], [2.933, 5.735, 15.276], [6.725, 8.497, 13.394], [7.384, 1.64, 11.511], [7.963, 5.775, 17.349], [6.445, 9.578, 17.219], [1.113, 3.81, 13.036], [2.883, 2.432, 13.075], [8.438, 1.08, 15.243]]}, "run_times": ["melt and quench of 2 cells with the learned potential PET-MAD, 64 runs (164 atoms): 2,206 to 5,253 s each on 4 vCPUs (AMD EPYC, Intel Xeon).", "r²SCAN relaxation, 128 runs (164 atoms): 121 to 874 s each on 16 vCPUs (AMD EPYC, Intel Xeon).", "HSE06 single point, 4 runs (164 atoms): 380 to 559 s each on 16 vCPUs (AMD EPYC)."]}